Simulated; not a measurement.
{"formula": "Sr2Zr7O16", "space_group": "R-3", "property": "point defect", "of": {"defect": "interstitial H"}, "method": {"name": "DD-RSH-CAM supercell at one k-point, with the atoms held where r²SCAN left them after a search in PBEsol, and corrected for its size", "program": "VASP 6.6.1, with our DFT code for the band gap and the permittivities, and pydefect 0.10.1 for the correction", "known_error": "Hydrogen's levels were 0.13 eV from measured ones on average in eight semiconductors, though in wide gaps it came out deep where a shallow state is also seen."}, "notes": ["Charges from +1 to −1 were calculated, in a supercell of 75 atoms whose images lie 9.7 Å apart. There, at one mean-value k-point, away from Γ, VASP relaxed eleven defect structures with PBEsol, and then, with r²SCAN, the best at each charge that the defect held. A relaxation stops, often at its first step in the second functional, once it is predicted to gain under 4 meV more in the first or 8 meV in the second, and that gain is counted. One that runs out of steps may have up to 50 meV left. The size correction (after Kumagai and Oba) uses a static permittivity of 20 to 22 by axis.", "Only its likeliest places were calculated, so a lower one may have been missed. Only the nearest neighbours are listed, so longer bonds may be left out.", "The remaining notes are on the crystal's structure and ground state.", "The gap in r²SCAN is typically 20 to 30% too narrow, by our tests."], "caution": "Some of these results are doubtful; see the notes after them.", "structure": {"cell": {"a": 6.417, "c": 26.833}, "sites": [["Sr", "6c", 0, 0, 0.3335], ["Zr", "3a", 0, 0, 0], ["Zr", "18f", 0.0015, 0.3715, 0.885], ["O", "6c", 0, 0, 0.2367], ["O", "6c", 0, 0, 0.4283], ["O", "18f", 0.0057, 0.2802, 0.9577], ["O", "18f", 0.0135, 0.2898, 0.1367]], "relaxed_in": "r²SCAN", "starting_structure": "a calculated one from the Materials Project"}, "values": {"host_band_gap_eV": 6.83, "stable_charges": null, "transition_levels": [{"charges": "+1/-1", "above_valence_band_eV": null, "below_conduction_band_eV": null}]}, "ground_state": {"method": "r²SCAN", "program": "our DFT code", "energy_above_hull_meV_per_atom": 0, "magnetic_order": "none"}, "notes_on_the_results": {"notes": ["VASP then ran DD-RSH-CAM on two of the defect's structures and on the perfect cell, with the atoms held. Those are the states that were stable in r²SCAN or might become so, and the hybrid hasn't tested any other charge. The valence-band top is the perfect cell's highest level, moved by r²SCAN's step from its k-point to the true top, and the gap of 6.8 eV is DD-RSH-CAM's by our DFT code. DD-RSH-CAM's share of exact exchange falls from 100% at short range to 22% at long range, which is the inverse of the crystal's electronic permittivity, and is half way between at 0.3 Å. Where a band edge is made of d levels whose shell isn't full, DD-RSH-CAM's gap can be far too wide: by 1 to 3 eV in the monoxides from MnO to NiO (Liu et al., 2020, J. Phys.: Condens. Matter 32, 015502). In our tests it is 0.7 eV too wide in TiO₂, whose shell is empty, and in LiCoO₂, whose cobalt has no moment, it is 6.5 eV where HSE06 gives 4.2.", "As the Fermi level rises through the gap, the defect's charge seems to go from +1 to −1. (+1/−1) isn't settled: at a charge of 0, the search for a trapped electron found only one that has at most a quarter of its orbital on any one atom, and whose depth this method can't give. Such a carrier can still be a small polaron that one atom shares with its neighbours. By r²SCAN or r²SCAN+rVV10, with the self-interaction taken out, most that we examined had over two thirds of their orbital on seven atoms. Whatever that state's energy, the charges +1 and −1 cross 4.57 eV above the valence-band top and 2.25 eV below the conduction-band bottom, so the donor level is at least that deep. The charge of −1 may not be stable at all, since the state at a charge of 0 may lie lower.", "Counting from the valence-band top, the study from r²SCAN's energies, in HSE06's gap of 5.7 eV, has (+1/−1) unsettled at 3.61 eV.", "At a charge of +1, it has 1 O at 0.99 Å. At a charge of −1, it has 8 O at 2.20 to 2.50 Å and 6 Zr at 2.31 to 2.47 Å."]}, "run_times": {"this_property": ["Our DFT code, r²SCAN DFPT permittivity and Born charges with their ground state (25 atoms, 32 k-points, further k-points of its own for the field's response): 13 s on 16 vCPUs (AMD EPYC).", "Our DFT code, RPA@r²SCAN dielectric matrix at one q-point with its ground state (25 atoms, 4 k-points, 1,331 empty bands, 150 eV screening cutoff): 28 s on 16 vCPUs (AMD EPYC).", "Our DFT code, DD-RSH-CAM single point (25 atoms, 25 k-points): 53 s on 16 vCPUs (AMD EPYC).", "Our DFT code, DD-RSH-CAM's screened stand-in single point with band energies (25 atoms, 25 k-points, bands at 3 k-points): 2.8 min on 16 vCPUs (Intel Xeon).", "Our DFT code, r²SCAN single point (25 atoms, 32 k-points): 5 s on 4 vCPUs (AMD EPYC 9R45).", "Our DFT code, HSE06 single point with band energies (25 atoms, 25 k-points, bands at 3 k-points): 96 s on 16 vCPUs (AMD EPYC).", "Our DFT code, r²SCAN single point with band energies (25 atoms, 81 k-points, bands at 4 k-points): 15 s on 4 vCPUs (Intel Xeon 6975P-C).", "Our DFT code, r²SCAN DFPT Γ-point phonons, permittivity and Born charges with their ground state (25 atoms, 32 k-points, further k-points of its own for the field's response): 51 s on 16 vCPUs (AMD EPYC).", "pydefect, finite-size charge corrections, 18 runs: 2 to 3 s each on 4 vCPUs, summing to 44 s.", "Its runs, timed or not, include those on the perfect crystal, and the semilocal search for the defect's structures."]}}